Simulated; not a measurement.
{"formula": "Nb6CrRu", "space_group": "I4/mmm", "property": "relaxed structure and formation energy", "method": {"name": "r²SCAN", "program": "dft", "known_error": "On alloys and other crystals with few anions or none in our tests, it missed measured formation enthalpies by 0.05 eV per atom and volumes by 1.5% on average. Its competing phases and elements may have used any of our builds. Put on one zero, their energies agreed within 0.13 meV per atom in nine of ten, but about one magnetic run in fifty ended in another state."}, "notes": ["A learned potential took the relaxation's first steps, and DFT finished it. No distortion of lower symmetry was looked for, except any that an order of spins or orbitals brings, so the crystal may be unstable against one.", "The hull is built from a list of measured and predicted phases of these elements, in the same method. Most of those were relaxed by a learned potential and then loosely by DFT, which in a few left the potential's cell as it was.", "In our tests the cohesive energies of 22 transition metals missed by 0.4 eV per atom on average, and a compound carries its elements' errors in proportion.", "The states at the Fermi level are averaged over about 0.1 eV.", "A label such as Nb1 counts that element's sites, in the structure's order.", "The formation energy is relative to bcc Nb, antiferromagnetic bcc Cr and hcp Ru.", "Our list of phases has no other structure of this formula, so none was compared.", "r²SCAN puts the magnetic metals Cr, Fe and Co too low in energy beside many of their compounds, so one that has been made can seem unstable, most of all where that element is among its competing phases. In our tests, the formation energies of CoSb, Co₂P, Zr₂Co, HfCo₂, FeGe, FeSi and Cr₃Si lay about 0.1 to 0.2 eV per atom above measured ones, but those of Pt's alloys with Cr or Fe (CrPt₃, FePt, FePt₃ and Fe₃Pt) lay about as far below."], "structure": {"cell": {"a": 4.524, "c": 12.971}, "sites": [["Nb", "4e", 0, 0, 0.2473], ["Nb", "8g", 0, 0.5, 0.1195], ["Cr", "2a", 0, 0, 0], ["Ru", "2b", 0, 0, 0.5]], "relaxed_in": "r²SCAN", "before_relaxation": {"source": "a calculated one from the Alexandria database", "space_group": "I4/mmm", "cell": {"a": 4.555, "c": 13.044}, "sites": [["Nb", "4e", 0, 0, 0.2472], ["Nb", "8g", 0, 0.5, 0.1197], ["Cr", "2a", 0, 0, 0], ["Ru", "2b", 0, 0, 0.5]]}}, "values": {"formation_energy_eV_per_atom": -0.066, "energy_above_hull_meV_per_atom": 72, "cohesive_energy_eV_per_atom": 6.11, "band_gap_eV": 0.0, "states_at_fermi_level_per_eV_per_atom": 0.62, "unenhanced_sommerfeld_coefficient_mJ_per_K2_per_mol_of_atoms": 1.47, "density_g_per_cm3": 8.89, "volume_Å3_per_atom": 16.6, "magnetic_order": "none", "dimensions_of_bonding": 3, "is_polar": false, "nearest_neighbours_Å": {"Nb–Cr": 2.74, "Nb–Ru": 2.74, "Nb–Nb": 2.8}, "neighbours": {"Nb1": "12 Nb (4 at 2.80, 4 at 2.85 and 4 at 3.20 Å), 1 Cr at 3.21 Å and 1 Ru at 3.28 Å", "Nb2": "2 Cr at 2.74 Å, 2 Ru at 2.74 Å and 10 Nb at 2.80 to 3.39 Å", "Cr": "10 Nb (8 at 2.74 and 2 at 3.21 Å) and 4 Ru at 3.20 Å", "Ru": "10 Nb (8 at 2.74 and 2 at 3.28 Å) and 4 Cr at 3.20 Å"}, "lowest_mixture_of_other_formulas": [{"formula": "Nb7Ru", "space_group": "I4/mmm", "share_of_atoms": 0.75, "formation_energy_eV_per_atom": -0.143, "structure_is_from": "Alexandria"}, {"formula": "Nb3Ru", "space_group": "P4/mmm", "share_of_atoms": 0.125, "formation_energy_eV_per_atom": -0.247, "structure_is_from": "OQMD"}, {"formula": "Cr", "share_of_atoms": 0.125}], "energy_above_that_mixture_meV_per_atom": 72}, "notes_on_the_results": {"notes": ["No lower state came from starting with parallel or opposed spins."]}, "run_times": {"relaxation_and_ground_state": ["The learned potential PET-OMat, first guess at the structure, which DFT may not use (8 atoms): 11 s on 4 vCPUs (AMD EPYC).", "r²SCAN single point, 13 runs: from 4 s (8 atoms, 256 k-points, light settings) to 19 s (16 atoms, 128 k-points, spin-polarised, light settings) on 4 vCPUs (AMD EPYC), summing to 2.4 min.", "r²SCAN single point, 4 runs (16 atoms, spin-polarised, light settings): from 13 s (128 k-points) to 16 s (144 k-points) on 16 vCPUs (AMD EPYC), summing to 58 s.", "r²SCAN relaxation (8 atoms, 256 k-points, 5 steps): 15 s on 4 vCPUs (AMD EPYC).", "r²SCAN relaxation, 4 runs (spin-polarised, 8 steps): from 14 s (8 atoms, 243 k-points) to 44 s (16 atoms, 128 k-points) on 16 vCPUs (AMD EPYC), summing to 1.8 min.", "r²SCAN single point with band energies (8 atoms, 400 k-points, bands at 172 k-points): 12 s on 4 vCPUs (AMD EPYC).", "Together these used 57 vCPU-minutes."]}}